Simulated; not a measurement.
{"formula": "Ba4Sr4Ca5", "space_group": "I4/m", "property": "surface energy and work function", "of": {"face": "(0 0 1)", "termination": "Ba4Sr4Ca5, with Ba4Sr4Ca5 at 2.27 Å beneath it as cut"}, "method": {"name": "r²SCAN on a slab", "program": "dft"}, "notes": ["The cut breaks 5.2 Ba–Ca (4.09 to 4.17 Å), 5.2 Sr–Sr (4.26 to 4.55 Å), 3.9 Ba–Ba (4.29 to 4.55 Å), 2.6 Ba–Sr (4.35 Å), 2.6 Ca–Ca (3.87 Å) and 2.6 Sr–Ca (4.11 Å) bonds per nm², for the two new faces together.", "The slab is bare and stoichiometric. A learned potential (PET-OMat) chose its cut and starting positions, from which r²SCAN relaxed it."], "caution": "Some of these results are doubtful; see the notes after them.", "values": {"surface_energy_J_per_m2": null, "work_function_eV": null}, "structure": {"cell": {"a": 17.603, "c": 4.545}, "sites": [["Ba", "8h", 0.1479, 0.2329, 0], ["Sr", "8h", 0.0568, 0.633, 0], ["Ca", "2a", 0, 0, 0], ["Ca", "8h", 0.3268, 0.4587, 0]], "relaxed_in": "r²SCAN", "starting_structure": "a calculated one from the Alexandria database", "slab": {"atoms": 65, "thickness_A": 11.4, "surface_cell": {"a": 17.6, "b": 17.61, "gamma": 90.1}}}, "ground_state": {"method": "r²SCAN", "program": "dft", "energy_above_hull_meV_per_atom": 17, "magnetic_order": "ferromagnetic"}, "notes_on_the_results": {"notes": ["More than 3.5 Å below the face, neighbouring atoms move 0.5 Å against each other as the slab relaxes, so it may no longer be a piece of this crystal. So its figures are unreliable, and none is given as a value.", "The remaining notes are on the crystal's structure and ground state.", "The crystal's relaxation moved far from the starting structure.", "DFT often gives a metal weak moments that the real one lacks, so this one's may not be real."], "on_the_method": {"known_error": "None applies, since it gives no value."}}, "run_times": {"this_property": ["The learned potential PET-OMat, first guess at the structure, which DFT may not use (13 atoms): 9 s on 4 vCPUs (AMD EPYC).", "The learned potential PET-OMat, screening and relaxations of candidate slabs, 4 runs (at most 96 atoms): from 27 s (1 face) to 3.7 min (15 faces) on 16 vCPUs (AMD EPYC), summing to 5.5 min.", "r²SCAN relaxation in a fixed cell, 3 runs (52 atoms, spin-polarised, cell with vacuum): from 20 min (9 k-points, 7 steps) to 62 min (8 k-points, 18 steps) on 16 vCPUs (AMD EPYC), summing to 1.8 h.", "r²SCAN relaxation in a fixed cell (65 atoms, 9 k-points, spin-polarised, cell with vacuum, 8 steps): 21 min on 32 vCPUs (AMD EPYC).", "r²SCAN single point, 7 runs (spin-polarised): from 6.9 min (13 atoms, 400 k-points) to 48 min (52 atoms, 20 k-points, cell with vacuum) on 16 vCPUs, summing to 2.5 h.", "Together these used 82 vCPU-hours.", "These runs were for 4 cuts of its faces together."]}}